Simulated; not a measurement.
{"formula": "LaCo2C2", "space_group": "I4/mmm", "property": "electric field gradients and quadrupole couplings", "method": {"name": "r²SCAN", "program": "dft", "known_error": "In our tests on 74 crystals, 83 quadrupole couplings of various elements lay typically 10% from the measured ones, and within 25% four times in five, though small ones can be far off."}, "notes": ["The gradients are for atoms at rest. Vzz is the tensor's principal value of largest size. A coupling is the size of eQVzz/h, for the isotope's tabulated quadrupole moment Q (Stone, IAEA, INDC(NDS)-0833, 2021).", "The remaining notes are on the crystal's structure and ground state.", "r²SCAN puts the magnetic metals Cr, Fe and Co too low in energy beside many of their compounds, so one that has been made can seem unstable, most of all where that element is among its competing phases."], "caution": "Some of these results are doubtful; see the notes after them.", "structure": {"cell": {"a": 3.35, "c": 10.776}, "sites": [["La", "2a", 0, 0, 0], ["Co", "4d", 0, 0.5, 0.25], ["C", "4e", 0, 0, 0.3404]], "relaxed_in": "r²SCAN", "starting_structure": "a calculated one from the Alexandria database"}, "values": {"sites": {"La": {"Vzz_1e21_V_per_m2": -17.7, "asymmetry": 0.0, "isotope": "139La", "quadrupole_coupling_size_MHz": 88.0, "highest_NQR_line_MHz": 18.9}, "Co": {"Vzz_1e21_V_per_m2": -1.06, "asymmetry": 0.0, "Vzz_axis": "along c", "isotope": "59Co", "quadrupole_coupling_size_MHz": 10.8, "highest_NQR_line_MHz": 2.31}, "C": {"Vzz_1e21_V_per_m2": -0.12, "asymmetry": 0.0}}}, "ground_state": {"method": "r²SCAN", "program": "dft", "energy_above_hull_meV_per_atom": 111, "magnetic_order": "none"}, "notes_on_the_results": {"notes": ["By Löwdin's projections, Co's d orbitals hold 7.77 electrons, and dxy + dx²−y² − (dxz + dyz)/2 − dz² is −0.23, with z along the axis of Vzz. These counts move charge from anions to cations, so they compare only between sites with like neighbours, and to about 0.03 electron. A positive imbalance makes Vzz more positive, but uneven p orbitals, which aren't counted, often outweigh it.", "At La and C, a coarser mesh of k-points may change the gradient by up to a quarter, or by 0.04 × 10²¹ V/m² where it is small."]}, "run_times": {"this_property": ["r²SCAN single point with electric field gradients, 2 runs (5 atoms): 16 s (3,087 k-points) and 24 s (6,561 k-points) on 4 vCPUs (AMD EPYC).", "r²SCAN single point (5 atoms, 1,728 k-points): 13 s on 4 vCPUs (AMD EPYC).", "Together these used 3.5 vCPU-minutes."]}}